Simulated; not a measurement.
{"material": "amorphous HfSrO₃ on GaN", "family": "amorphous insulators on GaN and silicon carbide", "design": {"channel": "GaN", "host": "Sr", "guest": "Hf", "share": 0.5, "nitrogen": 0}, "what": "band alignment of amorphous HfSrO₃ on GaN(0001)", "method": "The line-up is the mean of 10 stacks in r²SCAN, and the insulator's edges are the median of 6 vibrating cells in dielectric-dependent PBE0. All were quenched with the learned potential PET-MAD. The channel's edges are HSE06's, with spin–orbit coupling. The code is our DFT code, but for the channel's lattice and spin–orbit shift and the permittivity, which are VASP's. The interfaces are abrupt, with no interlayer. A stack has a gap if r²SCAN gives it over 0.3 eV at its one k-point. The others are averaged in, and the barriers are unsound if they are the majority. The optical permittivity is from r²SCAN in VASP.", "check_against_measurements": {"summary": "Barriers for holes were compared with 18 photoemission values from three groups, mostly of simple oxides on GaN. A change of insulator within one group's values was 0.63 eV off, against 1.03 eV for predicting no change, but among the metal oxides alone it was hardly better than predicting no change. Barriers for electrons failed the same check (1.6 eV off, no better than no change), and oxynitrides, the interface's own dipole and the other properties are unchecked.", "properties": {"barrier for holes": {"bar": "missed, with an error in a change of 0.63 eV, where 0.5 was allowed and predicting no change gives 1.03", "least_change_taken_as_resolved": "0.65 eV"}}, "failed": {"barrier for electrons": "an error in a change of 1.63 eV, against a bar of 0.50 and 1.60 for predicting no change"}}, "known_limit": "Against 12 measured cases on GaN and SiC, ten of this method's conduction edges were within about 0.8 eV, as often high as low. MgO's was about 3 eV too low, and that of an oxide of Al and Ti 1.5 eV too high. So a change in the barrier for electrons between insulators was no better than predicting none.", "caveats": ["By our own rule, a cell is partly crystallised if its cations' strongest Bragg peak is over half a perfect crystal's. Glassy ones have 0.15 to 0.4 of it, and some lie between.", "The hybrid's gaps of these glasses can miss those of real films by about 2 eV either way. Silica's is 9.9 eV against a measured 8.9 (Afanas'ev and Stesmans, 2000), and MgO's barriers on GaN are 2.3 eV for holes and 0.1 for electrons, against a measured 1.2 and 2.8 (Supardan and colleagues, 2019)."], "against_photoemission": "This very pair wasn't compared. In the check's HfO₂ on GaN, the barrier for holes is 0.31 eV above the median of 2 series of measurements (whose values span 1.3 eV). This design may miss by another amount.", "percent_of_stacks_with_a_gap": 100.0, "channel_gap_ev": 3.154, "values": {"electron_barrier_ev": 1.706, "hole_barrier_ev": 0.778, "insulator_gap_ev": 5.637, "density_g_cm3": 6.504, "optical_permittivity": 3.462}, "standard_errors_of_sampling": {"electron_barrier_ev": 0.154, "hole_barrier_ev": 0.152, "insulator_gap_ev": 0.032, "density_g_cm3": 0.045, "optical_permittivity": 0.032}, "partly_crystallised_but_counted_with_the_rest": {"stacks": "0 of 10", "cells_of_the_glass": "0 of 6"}, "definitions": "The barrier for holes is the channel's valence edge less the insulator's, and that for electrons is the insulator's conduction edge less the channel's. By our own rule, the glass's valence edge passes over one filled level for every 20 anions, which in oxides usually puts it 0.2 to 0.7 eV under the highest, and with nitrogen can put it further. Its conduction edge passes over up to as many empty levels that are spread over fewer than ten atoms.", "run_times": ["r²SCAN and HSE06 on the channel's crystal in our DFT code (4 atoms): 11 s on 16 vCPUs (Intel Xeon).", "melt, quench and vibrations of the glass with PET-MAD, 6 runs (100 atoms): 870 to 2,480 s each on 4 vCPUs (AMD EPYC, Intel Xeon).", "r²SCAN relaxation of the glass in our DFT code, 6 runs (100 atoms): 321 to 1,198 s each on 16 vCPUs (AMD EPYC, Intel Xeon).", "levels of the glass in our DFT code, once with HSE06 and twice with dielectric-dependent PBE0, 6 runs (100 atoms): 383 to 1,085 s each on 16 vCPUs (AMD EPYC, Intel Xeon).", "melt and quench of the insulator on the channel with PET-MAD, 10 runs (282 atoms): 1,141 to 1,370 s each on 16 vCPUs (AMD EPYC).", "r²SCAN relaxation of the stack in our DFT code, 10 runs (372 atoms): 499 to 1,784 s each on 16 vCPUs (Intel Xeon)."]}